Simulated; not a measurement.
{"formula": "AlNbBr8", "space_group": "Cmcm", "property": "band gap under pressure", "method": {"name": "r²SCAN+rVV10, from cells of slightly less and more volume with the shape and atoms relaxed, at 0 K", "program": "dft", "known_error": "In our tests of r²SCAN on nine mostly stiff crystals without moments, the gap's dE/d ln V was on average 1.0 eV from the measured one and its dE/dP 7 meV per GPa, though a soft crystal's error per GPa can be many times that."}, "notes": ["Its molecules, chains or layers are only weakly bound to one another, so the modulus, and any slope per GPa, is rough."], "caution": "Some of these results are doubtful; see the notes after them.", "structure": {"cell": {"a": 8.193, "b": 17.986, "c": 8.574}, "sites": [["Al", "4c", 0, 0.1859, 0.25], ["Nb", "4c", 0, 0.3922, 0.25], ["Br", "8f", 0, 0.1166, 0.0294], ["Br", "8f", 0, 0.3695, 0.5336], ["Br", "8g", 0.2203, 0.2709, 0.25], ["Br", "8g", 0.226, 0.4765, 0.25]], "relaxed_in": "r²SCAN+rVV10", "starting_structure": "a calculated one from the Materials Project"}, "values": {"gap_slope_with_pressure_meV_per_GPa": -111, "gap_slope_with_log_volume_eV": 1.23, "least_direct_gap_slope_with_log_volume_eV": 1.22, "hydrostatic_bulk_modulus_GPa": 11.1}, "ground_state": {"method": "r²SCAN+rVV10", "program": "dft", "energy_above_hull_meV_per_atom": 2, "band_gap_eV": 1.72, "magnetic_order": "none"}, "notes_on_the_results": {"notes": ["With 2% less and more volume (steps of 0.02 in ln V), and the shape and atoms relaxed, the pressure changes by +0.24 and −0.20 GPa, which is a bulk modulus of 11.1 GPa. Each 1% of volume changes a by 0.55%, b by 0.19% and c by 0.26%.", "The r²SCAN+rVV10 gap changes by −26 meV when squeezed and by +24 meV when stretched, so dE/d ln V is 1.23 eV and dE/dP is −111.2 meV per GPa.", "The least direct gap changes by −25 meV when squeezed and by +23 meV when stretched, so its dE/d ln V is 1.22 eV and its dE/dP is −110.4 meV per GPa.", "Its elastic constants didn't settle whether the structure is mechanically stable, and these results are for it with its symmetry kept.", "The remaining notes are on the crystal's structure and ground state.", "In our tests on crystals of molecules, so narrow a gap in r²SCAN+rVV10 was typically 25 to 40% narrower than HSE06's."]}, "run_times": {"this_property": ["r²SCAN+rVV10 relaxation in a fixed cell, 8 runs (20 atoms, 90 k-points): from 8 s (1 step) to 42 s (6 steps) on 16 vCPUs, summing to 2.9 min.", "r²SCAN+rVV10 single point with band energies, 3 runs (20 atoms, 3×3×3 k-mesh, bands at 26 k-points): 6 to 16 s each on 16 vCPUs, summing to 31 s.", "Together these used 54 vCPU-minutes."]}}